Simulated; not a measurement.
{"formula": "RbHgPdBr5", "space_group": "C2/c", "property": "orbital make-up of the electronic states", "method": {"name": "r²SCAN+rVV10, with Löwdin's projections of the states", "program": "our DFT code", "known_error": "In our tests on 61 crystals, our DFT code and VASP agreed within 0.05 eV on a centre and 1 point on a share nine times in ten, but another choice of orbitals often changes a share by 10 to 60% of itself, and typically moves a centre by 0.1 eV, or by 0.3 for an early metal's d and 0.7 for a metal's p."}, "notes": ["Our DFT code projects the states on free atoms' orbitals, made orthogonal by Löwdin's method, and our own script averages over energy, so counts and shares are approximate.", "A shell's centre is the mean energy of the middle 80% of its filled states, over all its element's atoms, and its marks are the means around their 10% and 90% points. Its count includes its share of the bonds, so a formally empty shell has one too.", "Energies are from the valence-band top, and states are counted down to −12 eV, or −17 for Rb 4p, Hg 5d and Br 4p. A shell may have gaps between its marks, so its centre is a mean and needn't be a level. Weight in a distant band can pull a mark far out, and the centre too.", "The shares of the highest filled and the lowest empty state are means over any states that are degenerate with them. Those within 0.3 eV can differ, since a flatter band nearby can outweigh that state.", "The rest of the states lies in shells that aren't named, such as most elements' outer s, or in no orbital, as between the atoms. Most metals' empty p shells aren't projected on, so their neighbours' counts and shares take in part of that weight.", "These states are calculated without spin–orbit coupling, which would split Br 4p, Hg 5d and Rb 4p."], "caution": "The crystal's structure or ground state is in some doubt; see the notes after the results.", "values": {"filled_shells": {"Rb 4p": {"electrons_per_atom": 6.0, "centre_eV": -9.76, "lower_mark_eV": -9.8, "upper_mark_eV": -9.7}, "Hg 5d": {"electrons_per_atom": 10.0, "centre_eV": -6.07, "lower_mark_eV": -6.3, "upper_mark_eV": -4.6}, "Pd 4d": {"electrons_per_atom": 8.9, "centre_eV": -1.78, "lower_mark_eV": -4.3, "upper_mark_eV": -0.2}, "Br 4p": {"electrons_per_atom": 5.5, "centre_eV": -2.08, "lower_mark_eV": -4.6, "upper_mark_eV": -0.6}}, "shares_within_0.3_eV_of_the_valence_band_top_percent": {"Pd 4d": 52, "Br 4p": 43, "Hg 5d": 1, "the rest": 4}, "shares_within_0.3_eV_of_the_conduction_band_bottom_percent": {"Br 4p": 50, "Pd 4d": 43, "the rest": 7}, "shares_of_the_highest_filled_state_percent": {"Pd 4d": 48, "Br 4p": 47, "Hg 5d": 1, "the rest": 4}, "shares_of_the_lowest_empty_state_percent": {"Br 4p": 48, "Pd 4d": 44, "the rest": 7}}, "structure": {"cell": {"a": 9.902, "b": 12.095, "c": 8.958, "beta": 104.17}, "sites": [["Rb", "4e", 0, 0.3677, 0.25], ["Hg", "4e", 0, 0.6889, 0.25], ["Pd", "4a", 0, 0, 0], ["Br", "4e", 0, 0.0831, 0.25], ["Br", "8f", 0.1376, 0.1633, 0.6083], ["Br", "8f", 0.1768, 0.4074, 0.9669]], "relaxed_in": "r²SCAN+rVV10", "starting_structure": "a calculated one from the Alexandria database"}, "ground_state": {"method": "r²SCAN+rVV10", "program": "our DFT code", "energy_above_hull_meV_per_atom": 73, "magnetic_order": "none"}, "notes_on_the_results": {"notes": ["The highest energy at which Rb 4p holds most of the states is −9.70 eV, and the next band begins 3.35 eV above that.", "The remaining notes are on the crystal's structure and ground state.", "In our tests on compounds of Rh, Ir, Pd, Pt or Au with oxygen or a halogen, so narrow a gap in r²SCAN+rVV10 was typically 45 to 65% narrower than HSE06's, which may itself be too wide."]}, "run_times": {"this_property": ["Our DFT code, r²SCAN+rVV10 single point with density of states (16 atoms, 4×4×4 k-mesh, 448-point k-mesh for the density of states): 82 s on 16 vCPUs (Intel Xeon)."]}}